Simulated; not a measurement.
{"formula": "KNa2AuS2", "space_group": "Pnnm", "property": "orbital make-up of the electronic states", "method": {"name": "r²SCAN+rVV10, with Löwdin's projections of the states", "program": "our DFT code", "known_error": "In our tests on 61 crystals, our DFT code and VASP agreed within 0.05 eV on a centre and 1 point on a share nine times in ten, but another choice of orbitals often changes a share by 10 to 60% of itself, and typically moves a centre by 0.1 eV, or by 0.3 for an early metal's d and 0.7 for a metal's p."}, "notes": ["Our DFT code projects the states on free atoms' orbitals, made orthogonal by Löwdin's method, and our own script averages over energy, so counts and shares are approximate.", "A shell's centre is the mean energy of the middle 80% of its filled states, over all its element's atoms, and its marks are the means around their 10% and 90% points. Its count includes its share of the bonds, so a formally empty shell has one too.", "Energies are from the valence-band top, and states are counted down to −12 eV, or −17 for K 3p and S 3p. A shell may have gaps between its marks, so its centre is a mean and needn't be a level. Weight in a distant band can pull a mark far out, and the centre too.", "The shares of the highest filled and the lowest empty state are means over any states that are degenerate with them. Those within 0.3 eV can differ, since a flatter band nearby can outweigh that state.", "These states are calculated without spin–orbit coupling, which would split Au 5d.", "The remaining notes are on the crystal's structure and ground state.", "The gap in r²SCAN+rVV10 is typically 20 to 30% too narrow, by our tests.", "With spin–orbit coupling a gap in r²SCAN+rVV10 is usually too narrow, so it needn't be nearer the real one than the gap without."], "caution": "Some of these results are doubtful; see the notes after them.", "structure": {"cell": {"a": 7.41, "b": 7.565, "c": 5.025}, "sites": [["K", "2a", 0, 0, 0], ["Na", "4g", 0.362, 0.2612, 0], ["Au", "2c", 0, 0.5, 0], ["S", "4g", 0.2694, 0.6533, 0]], "relaxed_in": "r²SCAN+rVV10", "starting_structure": "a calculated one from the Alexandria database"}, "values": {"filled_shells": {"K 3p": {"electrons_per_atom": 6.0, "centre_eV": -13.54, "lower_mark_eV": -13.6, "upper_mark_eV": -13.4}, "Au 5d": {"electrons_per_atom": 9.6, "centre_eV": -3.06, "lower_mark_eV": -4.3, "upper_mark_eV": -1.3}, "S 3p": {"electrons_per_atom": 5.2, "centre_eV": -1.68, "lower_mark_eV": -4.2, "upper_mark_eV": -0.3}}, "shares_within_0.3_eV_of_the_valence_band_top_percent": {"S 3p": 76, "Au 5d": 20, "the rest": 4}, "shares_within_0.3_eV_of_the_conduction_band_bottom_percent": {"S 3p": 16, "Au 5d": 5, "the rest": 79}, "shares_of_the_highest_filled_state_percent": {"S 3p": 76, "Au 5d": 20, "the rest": 3}, "shares_of_the_lowest_empty_state_percent": {"S 3p": 12, "Au 5d": 3, "the rest": 86}}, "ground_state": {"method": "r²SCAN+rVV10", "program": "our DFT code", "energy_above_hull_meV_per_atom": 28, "magnetic_order": "none"}, "notes_on_the_results": {"notes": ["The highest energy at which K 3p holds most of the states is −13.44 eV, and the next band begins 1.15 eV above that.", "The rest of the states lies in shells that aren't named, such as most elements' outer s, or in no orbital, as between the atoms. At the conduction-band bottom it is so large that the named shells are a poor description. Most metals' empty p shells aren't projected on, so their neighbours' counts and shares take in part of that weight.", "The remaining notes are on the crystal's structure and ground state.", "The crystal's relaxation moved far from the starting structure."]}, "run_times": {"this_property": ["Our DFT code, r²SCAN+rVV10 single point with density of states (12 atoms, 80 k-points, 704-point k-mesh for the density of states): 33 s on 16 vCPUs (Intel Xeon)."]}}